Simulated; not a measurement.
{"formula": "Fe2O3", "space_group": "R-3c", "property": "core-level binding energy in X-ray photoemission", "of": {"line": "Fe 2p3/2"}, "method": {"name": "HSE06 without the valence electrons' spin–orbit coupling, with a core electron taken out of one atom in a supercell of 80 atoms, and the valence electrons relaxed (ΔSCF)", "program": "dft", "known_error": "In our tests without moments, this calculation in HSE06 put 15 measured lines of elements past Ti too low by 0.4 to 2.8 eV, so only differences between one element's crystals should be set against measurements."}, "notes": ["Counted from the valence band's top, an energy tells as much of that top as of the atom's charge, and a spectrum that is counted from the Fermi level would lie higher.", "Whether the hole leaves its atom in the same spin state wasn't checked.", "The energies are the calculation's own, with no measured line to set their scale. In the supercell, the DFT code's search for a lower state of the electrons was off. Satellites, vibrations and surfaces are left out.", "The remaining notes are on the crystal's structure and ground state.", "In our tests on oxides, the gap in r²SCAN with a U missed measured ones by 0.5 eV on average, and was about as often too wide as too narrow.", "r²SCAN+U can choose the wrong magnetic order, or give one to a crystal that really has none."], "structure": {"cell": {"a": 5.048, "c": 13.785}, "sites": [["Fe", "12c", 0, 0, 0.145], ["O", "18e", 0.3055, 0, 0.25]], "relaxed_in": "r²SCAN+U (U = 2.5 eV on Fe)", "starting_structure": "a measured one from the Crystallography Open Database"}, "values": {"binding_energy_from_the_valence_band_top_eV": 707.11, "counted_from": "the valence band's top"}, "ground_state": {"method": "r²SCAN+U", "program": "dft", "energy_above_hull_meV_per_atom": 0, "magnetic_order": "antiferromagnetic"}, "notes_on_the_results": {"notes": ["The same calculation in plain r²SCAN gives 710.74 eV. Part of that difference is the core's own, and alike in all of the element's crystals.", "The spins were started in the crystal's antiferromagnetic order, but without its U. The calculated moment on Fe, if it is real, would split the line into a multiplet. The hole's spin is lined up with it in the cheaper way, and only that one energy is given.", "The hole leaves the supercell charged. The DFT code adds 0.25 eV for its periodic images, with the electrons' permittivity of 8.1 to 9.3 that it gives in PBEsol+U.", "The energies include +0.11 eV, by which a finer search of the k-points moves their zero in the ground state's own functional."]}, "run_times": {"this_property": ["HSE06 single point (10 atoms, 72 k-points, spin-polarised): 13 s on 16 vCPUs (AMD EPYC).", "PBEsol+U DFPT permittivity and Born charges with their ground state (10 atoms, 6×6×6 k-mesh, 6×6×6 k-mesh for the field's response in a reduced basis, spin-polarised): 2.4 min on 16 vCPUs (AMD EPYC).", "pydefect, image-charge correction: 3 s on 4 vCPUs (AMD EPYC).", "HSE06 ΔSCF core-level binding energy from a ground state and a core-hole run (80 atoms, 9 k-points, spin-polarised): 58 min on 32 vCPUs (AMD EPYC).", "r²SCAN+U single point (10 atoms, 72 k-points, spin-polarised): 7 s on 4 vCPUs (AMD EPYC).", "r²SCAN single point (10 atoms, 72 k-points, spin-polarised): 7 s on 4 vCPUs (AMD EPYC).", "r²SCAN ΔSCF core-level binding energy from a ground state and a core-hole run (80 atoms, 9 k-points, spin-polarised): 2.5 min on 16 vCPUs (AMD EPYC).", "Together these used 32 vCPU-hours."]}}